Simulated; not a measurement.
{"formula": "YbBr3", "space_group": "R-3", "property": "refractive index and optical absorption", "method": {"name": "r²SCAN+rVV10 by independent particles, moved to HSE06's gap, without excitons, local fields, phonons or spin–orbit coupling", "program": "dft", "known_error": "We have no test on compounds of ytterbium, and in our tests on 54 other crystals with direct gaps over 1.2 eV, it missed the refractive index measured below the gap by 3% on average."}, "notes": ["Spin–orbit coupling, which is left out, splits a partly filled f shell, and may change the gap and this spectrum markedly.", "The onsets share the error of HSE06's gap. We have no test on such magnets, and in our tests on 44 magnetic insulators of 3d metals HSE06 missed the measured gap by 0.7 eV on average.", "Coordinates of k are in the reciprocal axes of the conventional cell.", "The remaining notes are on the crystal's structure and ground state.", "r²SCAN binds trivalent Yb too weakly, by about 0.6 eV for each Yb atom beyond its usual error, and divalent YbCl₂ by 0.4, in our tests against measurement. It also puts Yb's filled 4f levels too high, which narrows the gap of a compound of divalent Yb or closes it.", "The ground state's two gaps alone don't show whether spin–orbit coupling has inverted the bands.", "Beside the open 4f shell of trivalent Ce, Eu or Yb, the gap in r²SCAN+rVV10 usually opens at the 4f levels, and was 4 to 8 times too narrow in our tests on five oxides.", "r²SCAN+rVV10 can choose the wrong magnetic order, or give one to a crystal that really has none."], "caution": "Some of these results are doubtful; see the notes after them.", "values": {"refractive_index_at_long_wavelengths": 1.98, "electronic_permittivity": 3.94, "refractive_index_at_589_nm": 2.21, "birefringence_at_long_wavelengths": 0.006, "birefringence_at_589_nm": 0.008, "abbe_number": null, "onset_of_direct_absorption_at_1_per_μm_eV": 2.53, "onset_above_band_gap_eV": 0.04, "onset_of_direct_absorption_at_10_per_μm_eV": 2.64, "direct_absorption_at_589_nm_per_μm": 0, "efficiency_of_an_ideal_solar_cell_0.5_μm_thick_by_direct_absorption_percent": 11.8}, "structure": {"cell": {"a": 6.995, "c": 18.48}, "sites": [["Yb", "6c", 0, 0, 0.1666], ["Br", "18f", -0.0004, 0.344, 0.583]], "relaxed_in": "r²SCAN+rVV10", "starting_structure": "a calculated one from the Alexandria database"}, "ground_state": {"method": "r²SCAN+rVV10", "program": "dft", "energy_above_hull_meV_per_atom": 0, "magnetic_order": "antiferromagnetic", "kind_of_order_is_decided_in_this_method": false}, "notes_on_the_results": {"notes": ["The shift to HSE06's gap, of 2.14 eV, is probably set by d or f levels. It would then be false for the other transitions, and this spectrum far from the real one.", "Every transition is moved up by 2.14 eV, which makes the least direct gap 2.53 eV, as in HSE06. The band gap in HSE06 is 2.48 eV, and without phonons nothing is absorbed between the two.", "The transition across r²SCAN+rVV10's least direct gap, at a point near k = (0, 0, 0.98), is weak: its Kane energy 2|p|²/m is 0.03 eV, as a mean over polarisations (0.04 across c and 0.00 along c). That is summed over the 2 transitions within about 0.03 eV of the lowest. No transition at that point up to 3.0 eV higher has a mean Kane energy of 1 eV.", "The polarisations' onsets lie close together: their spread, from where one reaches 1 per μm to where all do, is 0.04 eV.", "Up to 10 eV, the mean ε₂, smoothed by 0.1 eV, has peaks of 6.0 at 2.8 eV, 0.51 at 5.3 eV, 6.3 at 7.7 eV and 3.5 at 8.7 eV.", "The mean index rises by 0.6400 from 656 to 486 nm, for an Abbe number of 1.9, which doesn't count, since the crystal absorbs at or near those wavelengths.", "Sunlight (AM1.5G) offers 6.4 mA/cm² above the band gap of 2.48 eV, of which a film 500 nm thick on a mirror, with no reflection at its front, absorbs 5.9. With only the radiative loss of a perfect absorber with that gap, a film's efficiency would be 11.8%. That is as uncertain as the absorption near the edge.", "The shift exceeds the gap that it corrects, so the strength of the absorption near the edge is uncertain. Where that absorption is strong, the index is uncertain too, even at long wavelengths. In a magnet one shift for all transitions is crude, and those within an ion's own shell, which colour many such crystals, are missing. Local fields would lower the index and the absorption most for light polarised perpendicular to its layers. In our tests on four layered semiconductors, that index less the one within the layers was 0.2 to 0.6 too high, so a large birefringence may be half the real one, and a small one many times too small or of the wrong sign. r²SCAN+rVV10 misplaces the f levels of Yb, so the transitions from or to them are unreliable.", "The remaining notes are on the crystal's structure and ground state.", "The magnetic order is undecided, since the states that were compared may fill their orbitals differently."]}, "run_times": {"this_property": ["HSE06 single point with band energies (8 atoms, 3×3×3 k-mesh, bands at 3 k-points, spin-polarised): 2.8 min on 16 vCPUs (Intel Xeon).", "r²SCAN+rVV10 single point with independent-particle optics, 2 runs (8 atoms, 162 k-points, spin-polarised): 69 s (1 k-point for the optics, 22 empty bands) and 6.8 min (56 empty bands, k·p interpolation between the k-points) on 16 vCPUs (Intel Xeon).", "Together these used 2.8 vCPU-hours."]}}